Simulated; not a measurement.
{"series": "interstitial H in a stack of Al₀.₅Ga₀.₅N on GaN(0001), by its depth at interface 1, the Ga face, (0001), of GaN under Al₀.₅Ga₀.₅N", "what_changes": "its depth, and with it the local bonds and strain, and the potential of any built-in field, which in a glass is an accident of this small cell", "about": "These values are gathered from the members' own records, and the series may have further members that aren't given here. A pair of members is compared in the methods that have both. The methods disagree on it if two put it in opposite orders, each by more than any stated margin, and it's otherwise too close to tell if one is within that margin. Signs are counted likewise. A percentage is null where the mean size is within the margin. Agreement between methods doesn't show that they're right.", "quantities": [{"quantity": "the formation energy of charge +1, in eV, with atoms exchanged with their elements and the Fermi level at the valence edge of GaN", "methods_and_checks": ["Plane-wave PAW DFT, with waves that fade out about a cutoff of 510 eV and end at 561, the one k-point (¼, ¼, ¼) and 0.01 eV of Gaussian smearing. The meta-GGA r²SCAN and the screened hybrid HSE06 each relaxed all the atoms, at a fixed lattice. Each cell is a periodic stack of 200 to 350 atoms or so, and a charge's images are corrected for in a model of layered dielectrics. Each charge has the lowest form that a search found near that site with the charge kept at the defect. Where a level lies outside the stack's gap, one of its charges is only metastable, and may lie several eV over a form that gives its carrier to the bands. A layer's band edges are calculated apart, in the same functional on a k-mesh, and lined up by the potential at its inner atoms. They are the bulk material's, and lack a thin layer's confinement, though a monolayer's are those of the lone sheet. A crystal's have r²SCAN's shift from spin–orbit coupling, which nothing else has, and a glass's lie in the tails of its bands. Against 10 measured levels of dangling bonds at Si and SiC under SiO₂, HSE06 was 0.58 eV off on average (28% of the gap). That failed our check, as it did no better between like cases than predicting no change. On Si its +1/0 levels were on average 0.31 eV too low (28%), and its 0/−1 levels 0.13 eV too high (12%). On SiC those of a C adatom over a second-layer C, which may not be the measured centre, were 2.01 eV too high (62%). Against 46 measured levels of main-group defects in bulk crystals, placed in the middle of such stacks' channels, HSE06 gave a value for 43, and was 0.13 eV off on average (7% of the gap). That missed our marks, but beat predicting no change between like cases. Against 24 measured levels of transition metals placed likewise, HSE06 was 0.18 eV off on average (13% of the gap). That passed our check. Against 7 measured valence offsets of heterojunctions, HSE06 was 0.12 eV off on average (23% of their size). That missed our marks, but beat predicting no change between like cases. HSE06's isotropic hyperfine couplings were a median of 22% from 9 measured ones. That missed our marks, but beat predicting no change between like cases."], "members": [{"member": "5.4 Å into the GaN from interface 2, the N face, (000-1), of GaN against Al₀.₅Ga₀.₅N (started beside N75)", "HSE06": -0.77, "HISS": -1.21, "r²SCAN": -0.16}, {"member": "5.0 Å into the GaN from interface 1, the Ga face, (0001), of GaN under Al₀.₅Ga₀.₅N (started beside N99)", "HSE06": -0.76, "HISS": -1.21, "r²SCAN": -0.14}, {"member": "2.4 Å into the GaN from interface 1, the Ga face, (0001), of GaN under Al₀.₅Ga₀.₅N (started beside N139)", "HSE06": -0.7, "HISS": -1.15, "r²SCAN": -0.09}, {"member": "0.2 Å into the Al₀.₅Ga₀.₅N from interface 1, the Ga face, (0001), of GaN under Al₀.₅Ga₀.₅N (started beside N165)", "HSE06": -0.68, "HISS": -1.15, "r²SCAN": -0.07}, {"member": "2.7 Å into the Al₀.₅Ga₀.₅N from interface 1, the Ga face, (0001), of GaN under Al₀.₅Ga₀.₅N (started beside N193)", "r²SCAN": 0.05}, {"member": "5.3 Å into the Al₀.₅Ga₀.₅N from interface 1, the Ga face, (0001), of GaN under Al₀.₅Ga₀.₅N (started beside N229)", "note": "In charge 0 the atoms ended in different forms in HSE06 and r²SCAN, so part of their difference is one of structure. In HSE06's charge 0 the H is no atom or hydride, but still a proton on an anion, and each electron beyond charge +1 lies on the stack's own atoms beside it.", "HSE06": -0.71, "HISS": -1.18, "r²SCAN": -0.1}]}, {"quantity": "the level +1/−1, in eV over the valence edge of GaN", "methods_and_checks": ["Plane-wave PAW DFT, with waves that fade out about a cutoff of 510 eV and end at 561, the one k-point (¼, ¼, ¼) and 0.01 eV of Gaussian smearing. The meta-GGA r²SCAN and the screened hybrid HSE06 each relaxed all the atoms, at a fixed lattice. Each cell is a periodic stack of 200 to 350 atoms or so, and a charge's images are corrected for in a model of layered dielectrics. Each charge has the lowest form that a search found near that site with the charge kept at the defect. Where a level lies outside the stack's gap, one of its charges is only metastable, and may lie several eV over a form that gives its carrier to the bands. A layer's band edges are calculated apart, in the same functional on a k-mesh, and lined up by the potential at its inner atoms. They are the bulk material's, and lack a thin layer's confinement, though a monolayer's are those of the lone sheet. A crystal's have r²SCAN's shift from spin–orbit coupling, which nothing else has, and a glass's lie in the tails of its bands. Against 10 measured levels of dangling bonds at Si and SiC under SiO₂, HSE06 was 0.58 eV off on average (28% of the gap). That failed our check, as it did no better between like cases than predicting no change. On Si its +1/0 levels were on average 0.31 eV too low (28%), and its 0/−1 levels 0.13 eV too high (12%). On SiC those of a C adatom over a second-layer C, which may not be the measured centre, were 2.01 eV too high (62%). Against 46 measured levels of main-group defects in bulk crystals, placed in the middle of such stacks' channels, HSE06 gave a value for 43, and was 0.13 eV off on average (7% of the gap). That missed our marks, but beat predicting no change between like cases. Against 24 measured levels of transition metals placed likewise, HSE06 was 0.18 eV off on average (13% of the gap). That passed our check. Against 7 measured valence offsets of heterojunctions, HSE06 was 0.12 eV off on average (23% of their size). That missed our marks, but beat predicting no change between like cases. HSE06's isotropic hyperfine couplings were a median of 22% from 9 measured ones. That missed our marks, but beat predicting no change between like cases."], "members": [{"member": "in charge +1, 5.4 Å into the GaN from interface 2, the N face, (000-1), of GaN against Al₀.₅Ga₀.₅N; in charge −1, 5.5 Å into the GaN from interface 1, the Ga face, (0001), of GaN under Al₀.₅Ga₀.₅N (started beside N75)", "HSE06": 2.91, "HISS": 3.39, "TASK": 2.48, "r²SCAN": 2.29}, {"member": "in charge +1, 5.0 Å into the GaN from interface 1, the Ga face, (0001), of GaN under Al₀.₅Ga₀.₅N; in charge −1, 2.9 Å into the GaN from interface 1, the Ga face, (0001), of GaN under Al₀.₅Ga₀.₅N (started beside N99)", "HSE06": 2.9, "HISS": 3.39, "TASK": 2.47, "r²SCAN": 2.28}, {"member": "in charge +1, 2.4 Å into the GaN from interface 1, the Ga face, (0001), of GaN under Al₀.₅Ga₀.₅N; in charge −1, 0.3 Å into the GaN from interface 1, the Ga face, (0001), of GaN under Al₀.₅Ga₀.₅N (started beside N139)", "HSE06": 2.85, "HISS": 3.35, "TASK": 2.43, "r²SCAN": 2.24}, {"member": "in charge +1, 0.2 Å into the Al₀.₅Ga₀.₅N from interface 1, the Ga face, (0001), of GaN under Al₀.₅Ga₀.₅N; in charge −1, 2.2 Å into the Al₀.₅Ga₀.₅N from interface 1, the Ga face, (0001), of GaN under Al₀.₅Ga₀.₅N (started beside N165)", "HSE06": 2.78, "HISS": 3.26, "TASK": 2.35, "r²SCAN": 2.19}, {"member": "in charge +1, 2.7 Å into the Al₀.₅Ga₀.₅N from interface 1, the Ga face, (0001), of GaN under Al₀.₅Ga₀.₅N; in charge −1, 2.2 Å into the Al₀.₅Ga₀.₅N from interface 1, the Ga face, (0001), of GaN under Al₀.₅Ga₀.₅N (started beside N193)", "HSE06": 2.71, "HISS": 3.2, "TASK": 2.29, "r²SCAN": 2.1}, {"member": "in charge +1, 5.3 Å into the Al₀.₅Ga₀.₅N from interface 1, the Ga face, (0001), of GaN under Al₀.₅Ga₀.₅N; in charge −1, 4.8 Å into the Al₀.₅Ga₀.₅N from interface 1, the Ga face, (0001), of GaN under Al₀.₅Ga₀.₅N (started beside N229)", "note": "In charge 0 the atoms ended in different forms in HSE06 and r²SCAN, so part of their difference is one of structure. In HSE06's charge 0 the H is no atom or hydride, but still a proton on an anion, and each electron beyond charge +1 lies on the stack's own atoms beside it.", "HSE06": 2.8, "HISS": 3.28, "TASK": 2.37, "r²SCAN": 2.21}], "agreement": {"margin": 0.05, "HISS against HSE06": {"on_each_member's_sign": {"agree": 6, "disagree": 0}, "on_each_pair's_order": {"agree": 10, "disagree": 0, "too_close_to_tell": 5}, "mean_difference": 0.487, "mean_absolute_difference_as_percent_of_the_mean_size": 17.2, "mean_absolute_difference_in_changes_between_members_as_percent_of_their_mean_size": 9.9}, "TASK against HSE06": {"on_each_member's_sign": {"agree": 6, "disagree": 0}, "on_each_pair's_order": {"agree": 10, "disagree": 0, "too_close_to_tell": 5}, "mean_difference": -0.427, "mean_absolute_difference_as_percent_of_the_mean_size": 15.1, "mean_absolute_difference_in_changes_between_members_as_percent_of_their_mean_size": 5.7}, "r²SCAN against HSE06": {"on_each_member's_sign": {"agree": 6, "disagree": 0}, "on_each_pair's_order": {"agree": 9, "disagree": 0, "too_close_to_tell": 6}, "mean_difference": -0.607, "mean_absolute_difference_as_percent_of_the_mean_size": 21.5, "mean_absolute_difference_in_changes_between_members_as_percent_of_their_mean_size": 17.0}}}, {"quantity": "the level +1/0, in eV over the valence edge of GaN", "methods_and_checks": ["Plane-wave PAW DFT, with waves that fade out about a cutoff of 510 eV and end at 561, the one k-point (¼, ¼, ¼) and 0.01 eV of Gaussian smearing. The meta-GGA r²SCAN and the screened hybrid HSE06 each relaxed all the atoms, at a fixed lattice. Each cell is a periodic stack of 200 to 350 atoms or so, and a charge's images are corrected for in a model of layered dielectrics. Each charge has the lowest form that a search found near that site with the charge kept at the defect. Where a level lies outside the stack's gap, one of its charges is only metastable, and may lie several eV over a form that gives its carrier to the bands. A layer's band edges are calculated apart, in the same functional on a k-mesh, and lined up by the potential at its inner atoms. They are the bulk material's, and lack a thin layer's confinement, though a monolayer's are those of the lone sheet. A crystal's have r²SCAN's shift from spin–orbit coupling, which nothing else has, and a glass's lie in the tails of its bands. Against 10 measured levels of dangling bonds at Si and SiC under SiO₂, HSE06 was 0.58 eV off on average (28% of the gap). That failed our check, as it did no better between like cases than predicting no change. On Si its +1/0 levels were on average 0.31 eV too low (28%), and its 0/−1 levels 0.13 eV too high (12%). On SiC those of a C adatom over a second-layer C, which may not be the measured centre, were 2.01 eV too high (62%). Against 46 measured levels of main-group defects in bulk crystals, placed in the middle of such stacks' channels, HSE06 gave a value for 43, and was 0.13 eV off on average (7% of the gap). That missed our marks, but beat predicting no change between like cases. Against 24 measured levels of transition metals placed likewise, HSE06 was 0.18 eV off on average (13% of the gap). That passed our check. Against 7 measured valence offsets of heterojunctions, HSE06 was 0.12 eV off on average (23% of their size). That missed our marks, but beat predicting no change between like cases. HSE06's isotropic hyperfine couplings were a median of 22% from 9 measured ones. That missed our marks, but beat predicting no change between like cases."], "members": [{"member": "in charge +1, 5.4 Å into the GaN from interface 2, the N face, (000-1), of GaN against Al₀.₅Ga₀.₅N; in charge 0, 5.3 Å into the GaN from interface 1, the Ga face, (0001), of GaN under Al₀.₅Ga₀.₅N (started beside N75)", "note": "In HSE06 these two charges are never the lowest together.", "HSE06": 3.79, "HISS": 4.35, "TASK": 3.47, "r²SCAN": 3.09}, {"member": "in charge +1, 5.0 Å into the GaN from interface 1, the Ga face, (0001), of GaN under Al₀.₅Ga₀.₅N; in charge 0, 2.7 Å into the GaN from interface 1, the Ga face, (0001), of GaN under Al₀.₅Ga₀.₅N (started beside N99)", "note": "In HSE06 these two charges are never the lowest together.", "HSE06": 3.78, "HISS": 4.34, "TASK": 3.45, "r²SCAN": 3.07}, {"member": "in charge +1, 2.4 Å into the GaN from interface 1, the Ga face, (0001), of GaN under Al₀.₅Ga₀.₅N; in charge 0, 2.7 Å into the GaN from interface 1, the Ga face, (0001), of GaN under Al₀.₅Ga₀.₅N (started beside N139)", "note": "In HSE06 these two charges are never the lowest together.", "HSE06": 3.72, "HISS": 4.29, "TASK": 3.39, "r²SCAN": 3.02}, {"member": "in charge +1, 0.2 Å into the Al₀.₅Ga₀.₅N from interface 1, the Ga face, (0001), of GaN under Al₀.₅Ga₀.₅N; in charge 0, 2.4 Å into the Al₀.₅Ga₀.₅N from interface 1, the Ga face, (0001), of GaN under Al₀.₅Ga₀.₅N (started beside N165)", "note": "In HSE06 these two charges are never the lowest together.", "HSE06": 3.66, "HISS": 4.24, "TASK": 3.35, "r²SCAN": 2.98}, {"member": "in charge +1, 2.7 Å into the Al₀.₅Ga₀.₅N from interface 1, the Ga face, (0001), of GaN under Al₀.₅Ga₀.₅N; in charge 0, 2.4 Å into the Al₀.₅Ga₀.₅N from interface 1, the Ga face, (0001), of GaN under Al₀.₅Ga₀.₅N (started beside N193)", "note": "In HSE06 these two charges are never the lowest together.", "HSE06": 3.56, "HISS": 4.15, "TASK": 3.24, "r²SCAN": 2.85}, {"member": "in charge +1, 5.3 Å into the Al₀.₅Ga₀.₅N from interface 1, the Ga face, (0001), of GaN under Al₀.₅Ga₀.₅N; in charge 0, 6.3 Å into the Al₀.₅Ga₀.₅N from interface 1, the Ga face, (0001), of GaN under Al₀.₅Ga₀.₅N (started beside N229)", "note": "In HSE06 these two charges are never the lowest together. In charge 0 the atoms ended in different forms in HSE06 and r²SCAN, so part of their difference is one of structure. In HSE06's charge 0 the H is no atom or hydride, but still a proton on an anion, and each electron beyond charge +1 lies on the stack's own atoms beside it.", "HSE06": 3.68, "HISS": 4.17, "TASK": 3.5, "r²SCAN": 3.01}], "agreement": {"margin": 0.05, "HISS against HSE06": {"on_each_member's_sign": {"agree": 6, "disagree": 0}, "on_each_pair's_order": {"agree": 9, "disagree": 0, "too_close_to_tell": 6}, "mean_difference": 0.558, "mean_absolute_difference_as_percent_of_the_mean_size": 15.1, "mean_absolute_difference_in_changes_between_members_as_percent_of_their_mean_size": 36.8}, "TASK against HSE06": {"on_each_member's_sign": {"agree": 6, "disagree": 0}, "on_each_pair's_order": {"agree": 9, "disagree": 0, "too_close_to_tell": 6}, "mean_difference": -0.298, "mean_absolute_difference_as_percent_of_the_mean_size": 8.1, "mean_absolute_difference_in_changes_between_members_as_percent_of_their_mean_size": 52.3}, "r²SCAN against HSE06": {"on_each_member's_sign": {"agree": 6, "disagree": 0}, "on_each_pair's_order": {"agree": 10, "disagree": 0, "too_close_to_tell": 5}, "mean_difference": -0.695, "mean_absolute_difference_as_percent_of_the_mean_size": 18.8, "mean_absolute_difference_in_changes_between_members_as_percent_of_their_mean_size": 18.7}}}, {"quantity": "the formation energy of charge −1, in eV, with atoms exchanged with their elements and the Fermi level at the valence edge of GaN", "methods_and_checks": ["Plane-wave PAW DFT, with waves that fade out about a cutoff of 510 eV and end at 561, the one k-point (¼, ¼, ¼) and 0.01 eV of Gaussian smearing. The meta-GGA r²SCAN and the screened hybrid HSE06 each relaxed all the atoms, at a fixed lattice. Each cell is a periodic stack of 200 to 350 atoms or so, and a charge's images are corrected for in a model of layered dielectrics. Each charge has the lowest form that a search found near that site with the charge kept at the defect. Where a level lies outside the stack's gap, one of its charges is only metastable, and may lie several eV over a form that gives its carrier to the bands. A layer's band edges are calculated apart, in the same functional on a k-mesh, and lined up by the potential at its inner atoms. They are the bulk material's, and lack a thin layer's confinement, though a monolayer's are those of the lone sheet. A crystal's have r²SCAN's shift from spin–orbit coupling, which nothing else has, and a glass's lie in the tails of its bands. Against 10 measured levels of dangling bonds at Si and SiC under SiO₂, HSE06 was 0.58 eV off on average (28% of the gap). That failed our check, as it did no better between like cases than predicting no change. On Si its +1/0 levels were on average 0.31 eV too low (28%), and its 0/−1 levels 0.13 eV too high (12%). On SiC those of a C adatom over a second-layer C, which may not be the measured centre, were 2.01 eV too high (62%). Against 46 measured levels of main-group defects in bulk crystals, placed in the middle of such stacks' channels, HSE06 gave a value for 43, and was 0.13 eV off on average (7% of the gap). That missed our marks, but beat predicting no change between like cases. Against 24 measured levels of transition metals placed likewise, HSE06 was 0.18 eV off on average (13% of the gap). That passed our check. Against 7 measured valence offsets of heterojunctions, HSE06 was 0.12 eV off on average (23% of their size). That missed our marks, but beat predicting no change between like cases. HSE06's isotropic hyperfine couplings were a median of 22% from 9 measured ones. That missed our marks, but beat predicting no change between like cases."], "members": [{"member": "5.5 Å into the GaN from interface 1, the Ga face, (0001), of GaN under Al₀.₅Ga₀.₅N (started beside N75)", "HSE06": 5.05, "HISS": 5.57, "r²SCAN": 4.43}, {"member": "2.9 Å into the GaN from interface 1, the Ga face, (0001), of GaN under Al₀.₅Ga₀.₅N (started beside N99)", "HSE06": 5.04, "HISS": 5.56, "r²SCAN": 4.42}, {"member": "0.3 Å into the GaN from interface 1, the Ga face, (0001), of GaN under Al₀.₅Ga₀.₅N (started beside N139)", "HSE06": 5.01, "HISS": 5.54, "r²SCAN": 4.4}, {"member": "2.2 Å into the Al₀.₅Ga₀.₅N from interface 1, the Ga face, (0001), of GaN under Al₀.₅Ga₀.₅N (started beside N165)", "HSE06": 4.89, "HISS": 5.37, "r²SCAN": 4.3}, {"member": "2.2 Å into the Al₀.₅Ga₀.₅N from interface 1, the Ga face, (0001), of GaN under Al₀.₅Ga₀.₅N (started beside N193)", "HSE06": 4.84, "HISS": 5.35, "r²SCAN": 4.24}, {"member": "4.8 Å into the Al₀.₅Ga₀.₅N from interface 1, the Ga face, (0001), of GaN under Al₀.₅Ga₀.₅N (started beside N229)", "note": "In charge 0 the atoms ended in different forms in HSE06 and r²SCAN, so part of their difference is one of structure. In HSE06's charge 0 the H is no atom or hydride, but still a proton on an anion, and each electron beyond charge +1 lies on the stack's own atoms beside it.", "HSE06": 4.89, "HISS": 5.37, "r²SCAN": 4.31}], "agreement": {"margin": 0.05, "all methods": {"on_each_member's_sign": {"agree": 6, "disagree": 0}, "on_each_pair's_order": {"agree": 9, "disagree": 0, "too_close_to_tell": 6}}, "HISS against HSE06": {"on_each_member's_sign": {"agree": 6, "disagree": 0}, "on_each_pair's_order": {"agree": 9, "disagree": 0, "too_close_to_tell": 6}, "mean_difference": 0.507, "mean_absolute_difference_as_percent_of_the_mean_size": 10.2, "mean_absolute_difference_in_changes_between_members_as_percent_of_their_mean_size": 23.5}, "r²SCAN against HSE06": {"on_each_member's_sign": {"agree": 6, "disagree": 0}, "on_each_pair's_order": {"agree": 9, "disagree": 0, "too_close_to_tell": 6}, "mean_difference": -0.603, "mean_absolute_difference_as_percent_of_the_mean_size": 12.2, "mean_absolute_difference_in_changes_between_members_as_percent_of_their_mean_size": 18.5}}}, {"quantity": "the level 0/−1, in eV over the valence edge of GaN", "methods_and_checks": ["Plane-wave PAW DFT, with waves that fade out about a cutoff of 510 eV and end at 561, the one k-point (¼, ¼, ¼) and 0.01 eV of Gaussian smearing. The meta-GGA r²SCAN and the screened hybrid HSE06 each relaxed all the atoms, at a fixed lattice. Each cell is a periodic stack of 200 to 350 atoms or so, and a charge's images are corrected for in a model of layered dielectrics. Each charge has the lowest form that a search found near that site with the charge kept at the defect. Where a level lies outside the stack's gap, one of its charges is only metastable, and may lie several eV over a form that gives its carrier to the bands. A layer's band edges are calculated apart, in the same functional on a k-mesh, and lined up by the potential at its inner atoms. They are the bulk material's, and lack a thin layer's confinement, though a monolayer's are those of the lone sheet. A crystal's have r²SCAN's shift from spin–orbit coupling, which nothing else has, and a glass's lie in the tails of its bands. Against 10 measured levels of dangling bonds at Si and SiC under SiO₂, HSE06 was 0.58 eV off on average (28% of the gap). That failed our check, as it did no better between like cases than predicting no change. On Si its +1/0 levels were on average 0.31 eV too low (28%), and its 0/−1 levels 0.13 eV too high (12%). On SiC those of a C adatom over a second-layer C, which may not be the measured centre, were 2.01 eV too high (62%). Against 46 measured levels of main-group defects in bulk crystals, placed in the middle of such stacks' channels, HSE06 gave a value for 43, and was 0.13 eV off on average (7% of the gap). That missed our marks, but beat predicting no change between like cases. Against 24 measured levels of transition metals placed likewise, HSE06 was 0.18 eV off on average (13% of the gap). That passed our check. Against 7 measured valence offsets of heterojunctions, HSE06 was 0.12 eV off on average (23% of their size). That missed our marks, but beat predicting no change between like cases. HSE06's isotropic hyperfine couplings were a median of 22% from 9 measured ones. That missed our marks, but beat predicting no change between like cases."], "members": [{"member": "in charge 0, 5.3 Å into the GaN from interface 1, the Ga face, (0001), of GaN under Al₀.₅Ga₀.₅N; in charge −1, 5.5 Å into the GaN from interface 1, the Ga face, (0001), of GaN under Al₀.₅Ga₀.₅N (started beside N75)", "note": "In HSE06 these two charges are never the lowest together.", "HSE06": 2.03, "HISS": 2.43, "TASK": 1.48, "r²SCAN": 1.5}, {"member": "in charge 0, 2.7 Å into the GaN from interface 1, the Ga face, (0001), of GaN under Al₀.₅Ga₀.₅N; in charge −1, 2.9 Å into the GaN from interface 1, the Ga face, (0001), of GaN under Al₀.₅Ga₀.₅N (started beside N99)", "note": "In HSE06 these two charges are never the lowest together.", "HSE06": 2.02, "HISS": 2.43, "TASK": 1.48, "r²SCAN": 1.49}, {"member": "in charge 0, 2.7 Å into the GaN from interface 1, the Ga face, (0001), of GaN under Al₀.₅Ga₀.₅N; in charge −1, 0.3 Å into the GaN from interface 1, the Ga face, (0001), of GaN under Al₀.₅Ga₀.₅N (started beside N139)", "note": "In HSE06 these two charges are never the lowest together.", "HSE06": 1.99, "HISS": 2.41, "TASK": 1.47, "r²SCAN": 1.47}, {"member": "in charge 0, 2.4 Å into the Al₀.₅Ga₀.₅N from interface 1, the Ga face, (0001), of GaN under Al₀.₅Ga₀.₅N; in charge −1, 2.2 Å into the Al₀.₅Ga₀.₅N from interface 1, the Ga face, (0001), of GaN under Al₀.₅Ga₀.₅N (started beside N165)", "note": "In HSE06 these two charges are never the lowest together.", "HSE06": 1.91, "HISS": 2.27, "TASK": 1.35, "r²SCAN": 1.39}, {"member": "in charge 0, 2.4 Å into the Al₀.₅Ga₀.₅N from interface 1, the Ga face, (0001), of GaN under Al₀.₅Ga₀.₅N; in charge −1, 2.2 Å into the Al₀.₅Ga₀.₅N from interface 1, the Ga face, (0001), of GaN under Al₀.₅Ga₀.₅N (started beside N193)", "note": "In HSE06 these two charges are never the lowest together.", "HSE06": 1.86, "HISS": 2.25, "TASK": 1.34, "r²SCAN": 1.34}, {"member": "in charge 0, 6.3 Å into the Al₀.₅Ga₀.₅N from interface 1, the Ga face, (0001), of GaN under Al₀.₅Ga₀.₅N; in charge −1, 4.8 Å into the Al₀.₅Ga₀.₅N from interface 1, the Ga face, (0001), of GaN under Al₀.₅Ga₀.₅N (started beside N229)", "note": "In HSE06 these two charges are never the lowest together. In charge 0 the atoms ended in different forms in HSE06 and r²SCAN, so part of their difference is one of structure. In HSE06's charge 0 the H is no atom or hydride, but still a proton on an anion, and each electron beyond charge +1 lies on the stack's own atoms beside it.", "HSE06": 1.92, "HISS": 2.38, "TASK": 1.24, "r²SCAN": 1.4}], "agreement": {"margin": 0.05, "HISS against HSE06": {"on_each_member's_sign": {"agree": 6, "disagree": 0}, "on_each_pair's_order": {"agree": 7, "disagree": 0, "too_close_to_tell": 8}, "mean_difference": 0.407, "mean_absolute_difference_as_percent_of_the_mean_size": 20.8, "mean_absolute_difference_in_changes_between_members_as_percent_of_their_mean_size": 48.0}, "TASK against HSE06": {"on_each_member's_sign": {"agree": 6, "disagree": 0}, "on_each_pair's_order": {"agree": 9, "disagree": 1, "too_close_to_tell": 5}, "mean_difference": -0.562, "mean_absolute_difference_as_percent_of_the_mean_size": 28.7, "mean_absolute_difference_in_changes_between_members_as_percent_of_their_mean_size": 74.4}, "r²SCAN against HSE06": {"on_each_member's_sign": {"agree": 6, "disagree": 0}, "on_each_pair's_order": {"agree": 10, "disagree": 0, "too_close_to_tell": 5}, "mean_difference": -0.523, "mean_absolute_difference_as_percent_of_the_mean_size": 26.8, "mean_absolute_difference_in_changes_between_members_as_percent_of_their_mean_size": 6.4}}}, {"quantity": "the formation energy of charge 0, in eV, with atoms exchanged with their elements", "methods_and_checks": ["Plane-wave PAW DFT, with waves that fade out about a cutoff of 510 eV and end at 561, the one k-point (¼, ¼, ¼) and 0.01 eV of Gaussian smearing. The meta-GGA r²SCAN and the screened hybrid HSE06 each relaxed all the atoms, at a fixed lattice. Each cell is a periodic stack of 200 to 350 atoms or so, and a charge's images are corrected for in a model of layered dielectrics. Each charge has the lowest form that a search found near that site with the charge kept at the defect. Where a level lies outside the stack's gap, one of its charges is only metastable, and may lie several eV over a form that gives its carrier to the bands. A layer's band edges are calculated apart, in the same functional on a k-mesh, and lined up by the potential at its inner atoms. They are the bulk material's, and lack a thin layer's confinement, though a monolayer's are those of the lone sheet. A crystal's have r²SCAN's shift from spin–orbit coupling, which nothing else has, and a glass's lie in the tails of its bands. Against 10 measured levels of dangling bonds at Si and SiC under SiO₂, HSE06 was 0.58 eV off on average (28% of the gap). That failed our check, as it did no better between like cases than predicting no change. On Si its +1/0 levels were on average 0.31 eV too low (28%), and its 0/−1 levels 0.13 eV too high (12%). On SiC those of a C adatom over a second-layer C, which may not be the measured centre, were 2.01 eV too high (62%). Against 46 measured levels of main-group defects in bulk crystals, placed in the middle of such stacks' channels, HSE06 gave a value for 43, and was 0.13 eV off on average (7% of the gap). That missed our marks, but beat predicting no change between like cases. Against 24 measured levels of transition metals placed likewise, HSE06 was 0.18 eV off on average (13% of the gap). That passed our check. Against 7 measured valence offsets of heterojunctions, HSE06 was 0.12 eV off on average (23% of their size). That missed our marks, but beat predicting no change between like cases. HSE06's isotropic hyperfine couplings were a median of 22% from 9 measured ones. That missed our marks, but beat predicting no change between like cases."], "members": [{"member": "5.3 Å into the GaN from interface 1, the Ga face, (0001), of GaN under Al₀.₅Ga₀.₅N (started beside N75)", "HSE06": 3.02, "HISS": 3.14, "r²SCAN": 2.93}, {"member": "2.7 Å into the GaN from interface 1, the Ga face, (0001), of GaN under Al₀.₅Ga₀.₅N (started beside N99)", "HSE06": 3.02, "HISS": 3.13, "r²SCAN": 2.93}, {"member": "2.7 Å into the GaN from interface 1, the Ga face, (0001), of GaN under Al₀.₅Ga₀.₅N (started beside N139)", "HSE06": 3.02, "HISS": 3.14, "r²SCAN": 2.93}, {"member": "2.4 Å into the Al₀.₅Ga₀.₅N from interface 1, the Ga face, (0001), of GaN under Al₀.₅Ga₀.₅N (started beside N193)", "HSE06": 2.98, "HISS": 3.1, "r²SCAN": 2.9}, {"member": "2.4 Å into the Al₀.₅Ga₀.₅N from interface 1, the Ga face, (0001), of GaN under Al₀.₅Ga₀.₅N (started beside N165)", "HSE06": 2.98, "HISS": 3.1, "r²SCAN": 2.91}, {"member": "6.3 Å into the Al₀.₅Ga₀.₅N from interface 1, the Ga face, (0001), of GaN under Al₀.₅Ga₀.₅N (started beside N229)", "note": "In charge 0 the atoms ended in different forms in HSE06 and r²SCAN, so part of their difference is one of structure. In HSE06's charge 0 the H is no atom or hydride, but still a proton on an anion, and each electron beyond charge +1 lies on the stack's own atoms beside it.", "HSE06": 2.97, "HISS": 2.98, "r²SCAN": 2.9}], "agreement": {"margin": 0.05, "all methods": {"on_each_member's_sign": {"agree": 6, "disagree": 0}, "on_each_pair's_order": {"agree": 0, "disagree": 0, "too_close_to_tell": 15}}, "HISS against HSE06": {"on_each_member's_sign": {"agree": 6, "disagree": 0}, "on_each_pair's_order": {"agree": 0, "disagree": 0, "too_close_to_tell": 15}, "mean_difference": 0.1, "mean_absolute_difference_as_percent_of_the_mean_size": 3.3, "mean_absolute_difference_in_changes_between_members_as_percent_of_their_mean_size": null}, "r²SCAN against HSE06": {"on_each_member's_sign": {"agree": 6, "disagree": 0}, "on_each_pair's_order": {"agree": 0, "disagree": 0, "too_close_to_tell": 15}, "mean_difference": -0.0817, "mean_absolute_difference_as_percent_of_the_mean_size": 2.7, "mean_absolute_difference_in_changes_between_members_as_percent_of_their_mean_size": null}}}]}